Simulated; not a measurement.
{"formula": "BaPt2", "space_group": "Fd-3m", "property": "plasma frequency and Fermi velocity", "method": {"name": "r²SCAN", "program": "The DFT code and BoltzTraP2 26.3.1", "known_error": "In our tests on 28 metals, its plasma frequencies missed the measured ones by 13% in the median and were mostly too high, most of all in the magnets Fe and FeSn, at 1.7 and 2.6 times the measured."}, "notes": ["BoltzTraP2 interpolated the bands from 72 irreducible k-points. The sums over the Fermi surface are at 300 K, without spin–orbit coupling. The plasma frequency is Drude's, unscreened. All electrons are taken to have one mean free path λ, which isn't calculated. Correlations that make electrons heavier are left out."], "values": {"plasma_frequency_eV": 3.4, "rms_fermi_velocity_1e5_m_per_s": 4.65, "resistivity_times_mean_free_path_1e-16_ohm_m2": 20.5}, "structure": {"origin_choice": 2, "cell": {"a": 7.99}, "sites": [["Ba", "8a", 0.125, 0.125, 0.125], ["Pt", "16d", 0.5, 0.5, 0.5]], "relaxed_in": "r²SCAN", "starting_structure": "a calculated one from the Materials Project"}, "ground_state": {"method": "r²SCAN", "program": "dft", "energy_above_hull_meV_per_atom": 0, "magnetic_order": "none"}, "run_times": {"this_property": ["r²SCAN single point with band energies, 2 runs (6 atoms, 7×7×7 k-mesh): 7 s (bands at 29 k-points) and 10 s (bands at 72 k-points) on 4 vCPUs (Intel Xeon).", "r²SCAN single point with band energies (6 atoms, 7×7×7 k-mesh, bands at 320 k-points): 9 s on 16 vCPUs (AMD EPYC).", "BoltzTraP2, band interpolation and Boltzmann transport, 2 runs (6 atoms, 6 bands): 4 s (29 irreducible k-points) and 4 s (72 irreducible k-points) on 4 vCPUs (AMD EPYC).", "Together these used 4.1 vCPU-minutes."]}}